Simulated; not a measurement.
{"formula": "Al4SnS7", "space_group": "Pmn2_1", "property": "phonon spectrum", "method": {"name": "harmonic phonons by finite displacements in r²SCAN", "program": "The DFT code for the forces and phonopy 4.13 for the interpolation, with our own scripts for the force constants and sums", "known_error": "In our tests of r²SCAN on insulators without moments, the highest optical frequency at Γ, without any longitudinal shift, was typically 1.3% from the measured one (91 crystals) and the entropy at 298 K 1.2% (62), with nine in ten within about 6 and 4%, but one soft polar mode was 30% too low."}, "notes": ["The force constants are from frozen waves at 8 distinct wavevectors, on a superlattice that is at least 11 Å across.", "The LO–TO splitting is from Born charges and ε∞ found by perturbation theory with r²SCAN.", "The optical frequencies at Γ are without the shift of the longitudinal modes.", "The sums over the modes are given whether or not the crystal survives to each temperature, and leave out anharmonicity and thermal expansion.", "An instability between the calculated wavevectors could be missed, as could a weak one to a uniform strain.", "The Debye temperature is that of a Debye spectrum with the same mean frequency, and can lie far from the usual one, which rests on the sound waves.", "The dispersion's lines are in the reciprocal axes of the conventional cell, and run from Γ up to the wave that doubles the primitive cell. A point with * is interpolated, which is least sure for the lowest branches, and can make a real mode imaginary. At ζ = 0 the longitudinal modes have their shift for that direction.", "Wavevectors q are in the reciprocal axes of the conventional cell.", "The values leave out spin–orbit coupling.", "The remaining notes are on the crystal's structure and ground state.", "The crystal lies 8 meV per atom above another structure of this formula, one built by analogy with a form of Ga₄SnS₇, in space group Pc.", "The gap in r²SCAN is typically 20 to 30% too narrow, by our tests."], "values": {"has_imaginary_modes": false, "highest_frequency_cm-1": 556, "optical_frequencies_at_gamma_cm-1": [47, 55, 57, 59, 62, 74, 76, 87, 89, 90, 98, 105, 110, 114, 121, 133, 142, 148, 152, 154, 162, 172, 174, 181, 181, 185, 187, 190, 202, 203, 205, 209, 227, 232, 244, 244, 257, 271, 278, 316, 318, 343, 347, 348, 355, 396, 397, 398, 398, 406, 407, 408, 412, 413, 416, 416, 420, 422, 437, 440, 446, 487, 488, 490, 493, 497, 501, 505, 540], "highest_longitudinal_frequency_at_gamma_cm-1": 556, "frequencies_at_zone_boundary_cm-1": {"q = (1/2, 0, 0)": [27, 27, 31, 31, 47, 47, 69, 69, 70, 70, 82, 82, 100, 100, 112, 112, 114, 114, 141, 141, 148, 148, 158, 158, 171, 171, 180, 180, 185, 185, 202, 202, 202, 202, 216, 216, 239, 239, 255, 255, 275, 275, 318, 318, 345, 345, 351, 351, 395, 395, 400, 400, 406, 406, 410, 410, 414, 414, 418, 418, 438, 438, 447, 447, 488, 488, 492, 492, 499, 499, 540, 540], "q = (1/2, 1/2, 0)": [45, 45, 46, 46, 58, 58, 84, 84, 89, 89, 95, 95, 102, 102, 111, 111, 128, 128, 133, 133, 142, 142, 148, 148, 161, 161, 164, 164, 180, 180, 199, 199, 204, 204, 216, 216, 241, 241, 255, 255, 278, 278, 301, 301, 338, 338, 360, 360, 395, 395, 400, 400, 406, 406, 409, 409, 412, 412, 424, 424, 430, 430, 452, 452, 492, 492, 501, 501, 510, 510, 537, 537], "q = (0, 1/2, 0)": [46, 47, 48, 52, 54, 56, 66, 88, 91, 91, 93, 102, 102, 103, 112, 116, 116, 127, 133, 137, 144, 146, 146, 147, 158, 159, 164, 169, 178, 180, 199, 199, 201, 206, 210, 224, 235, 247, 253, 258, 270, 284, 301, 303, 333, 343, 359, 359, 396, 397, 397, 404, 404, 406, 408, 408, 410, 414, 419, 422, 435, 440, 443, 455, 487, 499, 500, 503, 510, 511, 522, 547], "q = (1/2, 0, 1/2)": [46, 46, 60, 60, 63, 63, 81, 81, 83, 83, 93, 93, 101, 101, 122, 122, 130, 130, 136, 136, 148, 148, 154, 154, 156, 156, 168, 168, 172, 172, 188, 188, 196, 196, 221, 221, 248, 248, 263, 263, 292, 292, 301, 301, 349, 349, 365, 365, 396, 396, 400, 400, 408, 408, 413, 413, 424, 424, 436, 436, 447, 447, 451, 451, 491, 491, 492, 492, 505, 505, 512, 512], "q = (1/2, 1/2, 1/2)": [46, 46, 58, 58, 70, 70, 98, 98, 100, 100, 106, 106, 117, 117, 124, 124, 135, 135, 138, 138, 148, 148, 151, 151, 156, 156, 159, 159, 168, 168, 176, 176, 178, 178, 219, 219, 242, 242, 259, 259, 312, 312, 321, 321, 329, 329, 340, 340, 397, 397, 399, 399, 409, 409, 415, 415, 427, 427, 438, 438, 443, 443, 449, 449, 500, 500, 506, 506, 510, 510, 514, 514], "q = (0, 1/2, 1/2)": [46, 46, 58, 58, 70, 70, 97, 97, 101, 101, 108, 108, 112, 112, 125, 125, 137, 137, 141, 141, 144, 144, 150, 150, 157, 157, 160, 160, 169, 169, 175, 175, 178, 178, 219, 219, 240, 240, 261, 261, 313, 313, 316, 316, 335, 335, 336, 336, 397, 397, 399, 399, 408, 408, 420, 420, 420, 420, 441, 441, 445, 445, 448, 448, 500, 500, 506, 506, 509, 509, 516, 516], "q = (0, 0, 1/2)": [46, 46, 58, 58, 63, 63, 75, 75, 86, 86, 93, 93, 107, 107, 118, 118, 128, 128, 142, 142, 145, 145, 153, 153, 158, 158, 168, 168, 172, 172, 190, 190, 194, 194, 222, 222, 246, 246, 265, 265, 292, 292, 299, 299, 353, 353, 360, 360, 396, 396, 400, 400, 408, 408, 418, 418, 419, 419, 438, 438, 446, 446, 452, 452, 491, 491, 492, 492, 503, 503, 514, 514]}, "dispersion_cm-1": {"(ζ, 0, 0)": {"ζ = 0": [0, 0, 0, 48, 55, 57, 59, 62, 74, 76, 87, 90, 90, 98, 110, 110, 114, 121, 133, 142, 148, 152, 154, 162, 172, 174, 181, 181, 185, 187, 190, 203, 203, 205, 209, 227, 232, 244, 252, 257, 271, 278, 317, 318, 344, 347, 348, 355, 396, 398, 398, 398, 406, 407, 409, 412, 413, 416, 416, 422, 437, 440, 446, 448, 487, 488, 490, 493, 497, 501, 540, 540], "ζ = 1/4*": [13, 16, 24, 41, 45, 60, 64, 65, 73, 74, 82, 86, 95, 102, 107, 111, 116, 119, 135, 143, 145, 152, 155, 163, 170, 172, 180, 181, 185, 186, 196, 202, 203, 205, 211, 223, 235, 243, 253, 257, 272, 277, 317, 318, 344, 347, 349, 354, 395, 396, 400, 400, 406, 407, 409, 411, 414, 415, 416, 421, 437, 439, 446, 448, 487, 488, 491, 493, 498, 501, 540, 540], "ζ = 1/2": [27, 27, 31, 31, 47, 47, 69, 69, 70, 70, 82, 82, 100, 100, 112, 112, 114, 114, 141, 141, 148, 148, 158, 158, 171, 171, 180, 180, 185, 185, 202, 202, 202, 202, 216, 216, 239, 239, 255, 255, 275, 275, 318, 318, 345, 345, 351, 351, 395, 395, 400, 400, 406, 406, 410, 410, 414, 414, 418, 418, 438, 438, 447, 447, 488, 488, 492, 492, 499, 499, 540, 540]}, "(0, ζ, 0)": {"ζ = 0": [0, 0, 0, 47, 55, 57, 59, 62, 74, 77, 87, 89, 90, 98, 105, 110, 114, 121, 133, 142, 148, 152, 154, 162, 172, 174, 181, 181, 185, 187, 190, 202, 203, 205, 209, 227, 234, 244, 244, 262, 271, 278, 316, 319, 343, 347, 348, 355, 396, 397, 398, 401, 406, 407, 409, 412, 414, 416, 418, 420, 422, 437, 446, 457, 487, 488, 490, 497, 501, 505, 521, 556], "ζ = 1/4*": [28, 29, 45, 53, 54, 57, 60, 70, 78, 89, 93, 96, 96, 108, 109, 110, 119, 119, 135, 137, 140, 148, 151, 160, 162, 168, 170, 174, 182, 188, 191, 192, 207, 207, 212, 230, 233, 246, 247, 261, 268, 280, 310, 310, 337, 343, 357, 357, 395, 397, 397, 402, 406, 408, 408, 409, 411, 414, 420, 420, 433, 439, 442, 456, 487, 494, 495, 498, 503, 515, 518, 551], "ζ = 1/2": [46, 47, 48, 52, 54, 56, 66, 88, 91, 91, 93, 102, 102, 103, 112, 116, 116, 127, 133, 137, 144, 146, 146, 147, 158, 159, 164, 169, 178, 180, 199, 199, 201, 206, 210, 224, 235, 247, 253, 258, 270, 284, 301, 303, 333, 343, 359, 359, 396, 397, 397, 404, 404, 406, 408, 408, 410, 414, 419, 422, 435, 440, 443, 455, 487, 499, 500, 503, 510, 511, 522, 547]}, "(0, 0, ζ)": {"ζ = 0": [0, 0, 0, 47, 55, 57, 59, 62, 76, 85, 87, 89, 90, 98, 105, 110, 114, 124, 133, 142, 148, 152, 154, 163, 172, 174, 181, 185, 187, 188, 191, 202, 203, 205, 210, 227, 232, 244, 247, 257, 271, 279, 316, 318, 343, 348, 349, 355, 396, 397, 398, 406, 406, 409, 412, 413, 416, 416, 420, 422, 431, 440, 446, 467, 488, 490, 492, 493, 497, 505, 505, 540], "ζ = 1/4*": [25, 35, 52, 57, 58, 60, 63, 78, 81, 86, 87, 97, 99, 99, 107, 109, 122, 127, 134, 140, 142, 147, 150, 162, 166, 171, 173, 177, 180, 183, 186, 195, 198, 199, 215, 228, 240, 246, 255, 262, 273, 287, 317, 318, 338, 344, 352, 362, 399, 401, 402, 402, 406, 410, 412, 415, 420, 421, 429, 429, 432, 440, 449, 463, 489, 491, 491, 493, 500, 504, 507, 528], "ζ = 1/2": [46, 46, 58, 58, 63, 63, 75, 75, 86, 86, 93, 93, 107, 107, 118, 118, 128, 128, 142, 142, 145, 145, 153, 153, 158, 158, 168, 168, 172, 172, 190, 190, 194, 194, 222, 222, 246, 246, 265, 265, 292, 292, 299, 299, 353, 353, 360, 360, 396, 396, 400, 400, 408, 408, 418, 418, 419, 419, 438, 438, 446, 446, 452, 452, 491, 491, 492, 492, 503, 503, 514, 514]}}, "density_of_states": {"bin_width_cm-1": 40, "percent_of_modes": [1, 9, 12, 12, 12, 5, 6, 4, 6, 3, 15, 4, 10, 2]}, "mean_frequency_cm-1": 263, "mean_frequency_by_element_cm-1": {"Al": 329, "Sn": 85, "S": 251}, "debye_temperature_of_the_mean_frequency_K": 505, "widest_gap_cm-1": 30, "branch_groups": [{"branches": 48, "range_cm-1": [0, 365], "kinetic_energy_percent": {"S": 66, "Al": 21, "Sn": 12}}, {"branches": 16, "range_cm-1": [395, 467], "kinetic_energy_percent": {"Al": 55, "S": 45}}, {"branches": 8, "range_cm-1": [487, 556], "kinetic_energy_percent": {"Al": 62, "S": 38}}], "zero_point_energy_meV_per_atom": 49.0, "vibrational_free_energy_meV_per_atom": {"50 K": 48, "100 K": 46, "200 K": 32, "298 K": 9, "600 K": -101, "1000 K": -304}, "vibrational_entropy_J_per_K_mol_atoms": {"50 K": 2.8, "100 K": 8.3, "200 K": 18.5, "298 K": 26.4, "600 K": 42.3, "1000 K": 54.7}, "isochoric_heat_capacity_J_per_K_mol_atoms": {"50 K": 5.2, "100 K": 11.0, "200 K": 18.1, "298 K": 21.2, "600 K": 23.9, "1000 K": 24.6}, "isochoric_specific_heat_at_298_K_J_per_g_K": 0.565, "mean_on_site_force_constant_N_per_m": {"Al": 209, "Sn": 78, "S": 154}, "rms_displacement_along_one_axis_at_298_K_Å": {"Al": 0.106, "Sn": 0.137, "S": 0.116}, "rms_displacement_along_one_axis_at_0_K_Å": {"Al": 0.053, "Sn": 0.048, "S": 0.056}, "rms_displacement_by_axis_at_298_K_Å": {"Al": {"a": 0.104, "b": 0.11, "c": 0.103}, "Sn": {"a": 0.131, "b": 0.136, "c": 0.145}, "S": {"a": 0.112, "b": 0.12, "c": 0.116}}}, "structure": {"cell": {"a": 14.981, "b": 6.389, "c": 5.983}, "sites": [["Al", "4b", 0.1231, 0.1596, 0], ["Al", "4b", 0.2465, 0.68, 0.0077], ["Sn", "2a", 0, 0.4821, 0.5304], ["S", "2a", 0, 0.3426, 0.1028], ["S", "4b", 0.1207, 0.1869, 0.6194], ["S", "4b", 0.1242, 0.8347, 0.1188], ["S", "4b", 0.2464, 0.338, 0.1242]], "relaxed_in": "r²SCAN", "starting_structure": "a calculated one from the Alexandria database"}, "ground_state": {"method": "r²SCAN", "program": "dft", "energy_above_hull_meV_per_atom": 8, "magnetic_order": "none"}, "notes_on_the_results": {"notes": ["The zone's boundary is listed only where a wave doubles the cell. The softest mode there has 47% of its kinetic energy on S, 30% on Sn and 23% on Al, and moves the atoms mostly along b."]}, "run_times": {"this_property": ["r²SCAN single point (24 atoms, 64 k-points): 53 s on 4 vCPUs (Intel Xeon).", "r²SCAN single point, 169 runs: from 12 s (24 atoms, 64 k-points) to 1.7 min (48 atoms, 32 k-points) on 16 vCPUs, summing to 75 min.", "r²SCAN DFPT permittivity and Born charges with their ground state (24 atoms, 18 k-points, further k-points of its own for the field's response): 17 s on 16 vCPUs (AMD EPYC).", "phonopy, phonon spectrum and thermal properties from given force constants (24 atoms): 7 s on 4 vCPUs (Intel Xeon).", "phonopy, phonon density of states from given force constants (24 atoms): 2 s on 4 vCPUs (Intel Xeon).", "phonopy, phonon dispersion from given force constants (24 atoms): 2 s on 4 vCPUs (Intel Xeon).", "Together these used 20 vCPU-hours."]}}